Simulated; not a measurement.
{"material": "amorphous SiO₂/largely crystalline HfO₂ with an oxide layer of 75% Ta and 25% Be", "family": "dipole layers between amorphous silica and largely crystalline hafnia", "design": {"dopant": "Ta", "codopant": "Be", "share": 25}, "added_cations_1e14_per_cm2": {"Be": 1.81, "Ta": 5.44}, "method": "Learned potentials made this structure. NEP89 quenched the two films, and PET-MAD relaxed them, and then, with every mass set to 25 u, melted the middle of the stack at 5000 K, held it at 3200 K for 4.5 ps, cooled it to 1400 K in 9 ps and then to 100 K, and relaxed it. r²SCAN at 500 eV (PAW, Γ point, dipole correction) then relaxed it for up to 12 steps, towards 0.12 eV/Å. Atoms tagged 0 stayed where the potentials put them, and those tagged 2 moved as one body. The undoped stacks' and crystalline oxides' values were calculated beforehand in the DFT code, with the same PAW files. A threshold shift is the vacuum step of a blank, which is the same stack with a layer of HfO₂, less this stack's.", "check_against_measurements": "This method missed its check: for six elements, differences between mean shifts were 0.32 V off, where 0.25 was allowed and predicting no change gives 0.44. That supports a large change's direction, and not its size. The other quantities are unchecked. No measured shift was compared for Be.", "limits": "There is no silicon channel, gate metal or fixed charge, and the layer was put at the interface by hand. The potentials have no explicit long-range electrostatics. PET-MAD's energies favour large dipoles more than r²SCAN's do, so it probably exaggerates differences between layers. The slab's free faces can set its gap. The melt's height is fixed by an assumed volume for each oxide, which the added thickness mostly repeats.", "note": "This is one small glass. Its step scatters from glass to glass by 0.6 to 1.2 V, depending on the layer, so only the mean of many is a prediction. A state's shares are as the DFT code divides it among the atoms, and another division would give other shares.", "zero_of_the_shifts": "The blank only adds HfO₂ to HfO₂, which should shift nothing, yet its vacuum step lies 0.26 ± 0.05 V from that of the stack with no layer, for an unknown cause. So the zero of these shifts is unsure by about that much, and those from the blank were mostly more negative than the measured ones. This layer's mean shift is negative from the blank and positive from the stack with no layer, so the calculation doesn't show which way it moves a threshold.", "threshold_shift_of_all_cells_V": {"mean": -0.051, "standard_error": 0.069, "cells": 128, "mean_from_the_stack_with_no_layer": 0.214}, "r2SCAN": {"vacuum_step_hafnia_less_silica_eV": -1.114, "slab_gap_eV": 3.476, "highest_filled_state_shares": {"O": 0.95, "Si": 0.0, "Hf": 0.05, "Be": 0.0, "Ta": 0.0}, "lowest_empty_state_shares": {"O": 0.32, "Si": 0.0, "Hf": 0.05, "Be": 0.01, "Ta": 0.62}, "threshold_shift_V": -0.782, "largest_force_left_eV_per_angstrom": 0.118, "dopants": {"Be": {"effective_coordination_number": 3.19, "oxygen_bond_angstrom": 1.568, "share_of_its_oxygens_on_Si": 0.57, "share_of_its_oxygens_on_Hf": 0.14}, "Ta": {"effective_coordination_number": 5.11, "oxygen_bond_angstrom": 1.964, "share_of_its_oxygens_on_Si": 0.25, "share_of_its_oxygens_on_Hf": 0.54}}, "Si_O_Si_bridges": 44, "oxygens_on_one_Si": 8, "O_O_bonds": 0}, "structure_from_the_learned_potentials": {"cell_angstrom": [10.5, 10.5, 29.0], "elements": "O O O O Si Si O Si Si Si Si O O Si O O O O Si O O O Si O O O Si Si O Si Si Si Si O O O O Si O O O Si O Si O O O O Si O O O O O O Si Si O Si O O O O O Si O O O O Si O O Hf O O O O O O O O O O O O O O Hf O Hf O Hf O O Hf O O O O O Hf Hf O Hf O O O O O Hf O Hf Hf Hf O Hf O Hf O Hf O O O O O O Hf Hf Hf O Hf O O O Hf Hf Hf O O O O Hf Hf O O O O O O O Be O O O O O Be Ta O O Ta Ta O O Ta Ta O Ta O", "tags": "1110011010111111010010010010010001010111011110111000001101001110101001011121111211222112221122121211212122222221122212121212111222121121211211121111111111111111111111111", "positions_angstrom": [[0.939, 6.349, 10.313], [9.465, 8.419, 11.992], [2.386, 4.421, 13.552], [1.158, 9.436, 7.152], [10.282, 9.322, 7.958], [6.344, 6.126, 12.458], [4.152, 2.878, 12.242], [3.871, 9.848, 6.466], [2.626, 3.431, 12.248], [7.702, 5.45, 6.417], [3.632, 0.318, 9.39], [3.547, 7.053, 10.233], [2.136, 4.184, 10.916], [8.164, 8.719, 12.934], [2.215, 6.705, 12.57], [8.761, 2.457, 12.335], [6.388, 6.367, 6.218], [3.367, 0.944, 18.375], [8.786, 3.986, 8.81], [4.925, 8.612, 6.296], [10.357, 4.229, 9.197], [4.45, 1.598, 8.787], [5.206, 7.167, 6.979], [0.094, 0.258, 11.592], [5.641, 7.363, 8.544], [8.546, 9.056, 5.378], [2.14, 7.196, 11.013], [4.771, 2.083, 7.274], [7.656, 3.997, 5.683], [1.216, 4.862, 9.752], [1.164, 9.407, 5.54], [3.706, 4.853, 7.874], [9.131, 0.048, 5.781], [4.77, 4.963, 9.082], [3.899, 6.18, 6.938], [8.114, 3.861, 10.278], [9.299, 10.493, 7.41], [8.511, 3.993, 11.852], [4.733, 0.551, 13.343], [4.946, 5.886, 13.303], [9.624, 7.906, 7.497], [7.962, 1.297, 13.168], [4.266, 8.458, 12.673], [4.996, 2.144, 13.471], [4.406, 10.215, 10.7], [0.422, 7.996, 5.132], [2.212, 0.869, 10.048], [6.001, 6.229, 10.902], [4.981, 6.45, 9.722], [3.931, 3.467, 7.042], [6.352, 2.299, 7.142], [4.395, 0.877, 6.231], [0.125, 0.099, 5.074], [2.744, 9.601, 5.281], [7.099, 7.534, 12.714], [1.602, 0.834, 11.587], [9.46, 7.758, 5.862], [7.681, 10.271, 12.572], [7.792, 2.586, 6.488], [8.871, 6.288, 5.641], [9.908, 4.881, 12.123], [6.604, 2.142, 13.456], [7.356, 4.846, 12.631], [8.246, 1.367, 5.499], [4.036, 9.973, 12.313], [8.867, 2.793, 7.699], [1.538, 2.253, 12.346], [2.251, 5.004, 8.573], [7.91, 5.144, 8.023], [10.489, 9.239, 11.048], [3.472, 9.816, 8.054], [10.064, 9.338, 9.524], [2.009, 2.488, 18.775], [10.483, 6.995, 14.369], [1.598, 9.514, 23.923], [8.902, 7.972, 18.086], [0.575, 9.497, 20.038], [5.908, 4.007, 18.015], [5.916, 5.987, 19.608], [6.841, 6.016, 23.926], [5.794, 9.363, 19.911], [5.698, 8.704, 15.241], [1.913, 7.764, 22.106], [9.656, 9.519, 23.873], [9.652, 6.023, 23.88], [0.125, 2.021, 16.221], [0.891, 0.783, 18.32], [5.693, 0.766, 23.494], [4.443, 4.274, 21.913], [8.285, 6.02, 22.404], [5.969, 7.848, 17.812], [4.643, 7.604, 19.74], [4.443, 0.766, 21.908], [7.168, 4.268, 22.11], [6.797, 5.798, 17.71], [7.168, 0.768, 22.11], [3.424, 6.048, 20.352], [4.399, 6.026, 23.871], [1.252, 7.79, 18.361], [3.295, 2.52, 20.331], [5.697, 4.268, 23.498], [4.767, 0.753, 19.798], [7.167, 7.768, 22.112], [4.635, 4.29, 19.797], [1.916, 0.766, 22.106], [9.695, 0.768, 21.92], [9.655, 2.518, 23.875], [6.842, 9.518, 23.926], [1.913, 4.27, 22.1], [3.031, 9.516, 22.39], [4.4, 9.519, 23.863], [10.012, 0.716, 19.876], [2.09, 9.675, 18.471], [0.45, 0.766, 23.501], [9.694, 4.27, 21.921], [5.692, 7.767, 23.498], [5.324, 5.785, 16.17], [0.451, 4.267, 23.502], [8.115, 6.395, 16.176], [0.448, 7.765, 23.504], [8.175, 2.51, 16.604], [1.597, 6.013, 23.924], [8.533, 9.5, 20.229], [1.598, 2.52, 23.917], [6.228, 0.767, 18.349], [5.774, 2.555, 20.052], [7.236, 2.512, 18.514], [3.033, 6.018, 22.393], [8.283, 9.518, 22.402], [4.4, 2.519, 23.862], [9.758, 3.807, 16.505], [6.842, 2.518, 23.922], [0.596, 3.953, 18.023], [3.564, 6.904, 17.965], [8.285, 2.518, 22.4], [10.057, 7.713, 19.773], [3.032, 2.519, 22.388], [8.506, 2.572, 20.151], [0.547, 2.537, 20.153], [9.695, 7.765, 21.92], [8.756, 6.067, 20.311], [9.798, 4.336, 19.821], [7.323, 9.497, 18.528], [4.442, 7.766, 21.91], [4.562, 3.15, 14.72], [1.503, 8.664, 10.971], [8.487, 4.495, 18.172], [2.49, 10.402, 12.529], [3.026, 4.292, 18.549], [10.386, 4.363, 14.688], [3.719, 7.188, 13.295], [8.78, 0.692, 18.271], [3.44, 7.005, 14.885], [0.714, 5.845, 19.663], [10.241, 9.448, 16.281], [2.604, 4.973, 16.228], [7.133, 9.133, 15.365], [1.842, 5.889, 18.025], [0.23, 6.156, 16.806], [3.29, 9.226, 16.831], [4.448, 7.895, 16.302], [9.594, 7.557, 16.108], [8.814, 0.941, 14.488], [7.61, 9.977, 16.51], [0.601, 5.509, 13.458], [4.0, 4.986, 15.052], [3.294, 9.385, 20.078], [9.306, 0.66, 16.289], [8.394, 8.612, 14.55]]}, "structure_after_r2SCAN": {"cell_angstrom": [10.5, 10.5, 29.0], "elements": "O O O O Si Si O Si Si Si Si O O Si O O O O Si O O O Si O O O Si Si O Si Si Si Si O O O O Si O O O Si O Si O O O O Si O O O O O O Si Si O Si O O O O O Si O O O O Si O O Hf O O O O O O O O O O O O O O Hf O Hf O Hf O O Hf O O O O O Hf Hf O Hf O O O O O Hf O Hf Hf Hf O Hf O Hf O Hf O O O O O O Hf Hf Hf O Hf O O O Hf Hf Hf O O O O Hf Hf O O O O O O O Be O O O O O Be Ta O O Ta Ta O O Ta Ta O Ta O", "tags": "1110011010111111010010010010010001010111011110111000001101001110101001011121111211222112221122121211212122222221122212121212111222121121211211121111111111111111111111111", "positions_angstrom": [[1.038, 6.27, 10.441], [9.644, 8.273, 11.931], [2.63, 4.351, 13.486], [1.158, 9.436, 7.152], [10.282, 9.322, 7.958], [6.512, 6.041, 12.398], [4.325, 2.769, 12.145], [3.871, 9.848, 6.466], [2.798, 3.33, 12.204], [7.702, 5.45, 6.417], [3.676, 0.294, 9.391], [3.654, 6.981, 10.253], [2.191, 4.059, 10.892], [8.37, 8.594, 12.894], [2.412, 6.666, 12.603], [8.938, 2.348, 12.272], [6.388, 6.367, 6.218], [3.874, 0.766, 18.399], [8.786, 3.986, 8.81], [4.925, 8.612, 6.296], [10.362, 4.26, 9.195], [4.45, 1.598, 8.787], [5.206, 7.167, 6.979], [0.22, 0.159, 11.661], [5.641, 7.363, 8.544], [8.546, 9.056, 5.378], [2.273, 7.144, 11.054], [4.771, 2.083, 7.274], [7.656, 3.997, 5.683], [1.251, 4.812, 9.777], [1.164, 9.407, 5.54], [3.706, 4.853, 7.874], [9.131, 0.048, 5.781], [4.808, 4.931, 9.053], [3.899, 6.18, 6.938], [8.148, 3.786, 10.276], [9.299, 10.493, 7.41], [8.629, 3.885, 11.834], [4.904, 0.466, 13.277], [5.125, 5.802, 13.239], [9.624, 7.906, 7.497], [8.177, 1.167, 13.121], [4.435, 8.388, 12.651], [5.201, 2.046, 13.371], [4.49, 10.158, 10.66], [0.422, 7.996, 5.132], [2.277, 0.824, 10.092], [6.156, 6.168, 10.841], [5.073, 6.396, 9.715], [3.931, 3.467, 7.042], [6.352, 2.299, 7.142], [4.395, 0.877, 6.231], [0.125, 0.099, 5.074], [2.744, 9.601, 5.281], [7.289, 7.424, 12.682], [1.719, 0.75, 11.645], [9.46, 7.758, 5.862], [7.883, 10.144, 12.535], [7.792, 2.586, 6.488], [8.871, 6.288, 5.641], [10.02, 4.757, 12.097], [6.807, 2.005, 13.383], [7.475, 4.734, 12.615], [8.246, 1.367, 5.499], [4.174, 9.894, 12.278], [8.867, 2.793, 7.699], [1.703, 2.167, 12.408], [2.251, 5.004, 8.573], [7.91, 5.144, 8.023], [10.629, 9.172, 11.03], [3.472, 9.816, 8.054], [10.154, 9.351, 9.528], [2.519, 2.328, 18.774], [10.771, 6.839, 14.32], [2.202, 9.326, 23.916], [9.377, 7.795, 18.076], [1.115, 9.336, 20.027], [6.355, 3.809, 17.976], [6.442, 5.804, 19.556], [7.444, 5.828, 23.918], [6.34, 9.171, 19.91], [6.074, 8.541, 15.192], [2.516, 7.576, 22.099], [10.259, 9.331, 23.866], [10.256, 5.835, 23.873], [0.525, 1.824, 16.124], [1.393, 0.628, 18.288], [6.296, 0.578, 23.487], [5.046, 4.085, 21.906], [8.888, 5.832, 22.396], [6.402, 7.666, 17.777], [5.166, 7.425, 19.723], [5.046, 0.578, 21.901], [7.772, 4.08, 22.103], [7.221, 5.604, 17.651], [7.771, 0.58, 22.102], [4.008, 5.861, 20.362], [5.002, 5.838, 23.864], [1.708, 7.643, 18.303], [3.855, 2.353, 20.307], [6.3, 4.08, 23.49], [5.298, 0.577, 19.794], [7.77, 7.58, 22.105], [5.131, 4.116, 19.772], [2.519, 0.578, 22.099], [10.298, 0.58, 21.912], [10.258, 2.33, 23.867], [7.445, 9.33, 23.918], [2.517, 4.082, 22.093], [3.634, 9.328, 22.382], [5.003, 9.331, 23.856], [10.53, 0.55, 19.838], [2.595, 9.525, 18.491], [1.054, 0.578, 23.494], [10.298, 4.082, 21.914], [6.296, 7.579, 23.491], [5.675, 5.6, 16.107], [1.054, 4.079, 23.494], [8.478, 6.282, 16.138], [1.052, 7.577, 23.497], [8.605, 2.337, 16.588], [2.2, 5.825, 23.917], [9.092, 9.32, 20.21], [2.201, 2.332, 23.91], [6.738, 0.591, 18.36], [6.322, 2.391, 20.052], [7.722, 2.344, 18.518], [3.637, 5.83, 22.385], [8.886, 9.33, 22.395], [5.004, 2.33, 23.855], [10.202, 3.62, 16.476], [7.445, 2.329, 23.914], [1.042, 3.745, 17.989], [4.015, 6.72, 17.96], [8.888, 2.329, 22.393], [10.575, 7.55, 19.751], [3.635, 2.331, 22.38], [9.064, 2.379, 20.113], [1.098, 2.366, 20.157], [10.299, 7.577, 21.912], [9.314, 5.888, 20.301], [10.308, 4.158, 19.795], [7.83, 9.309, 18.52], [5.046, 7.578, 21.903], [4.804, 3.049, 14.621], [1.646, 8.612, 10.922], [8.944, 4.33, 18.147], [2.633, 10.308, 12.55], [3.478, 4.149, 18.552], [10.676, 4.217, 14.629], [3.892, 7.132, 13.305], [9.276, 0.494, 18.221], [3.742, 6.904, 14.914], [1.239, 5.664, 19.623], [10.616, 9.291, 16.169], [2.948, 4.81, 16.205], [7.502, 8.971, 15.346], [2.282, 5.735, 17.956], [0.626, 6.005, 16.765], [3.746, 9.078, 16.832], [4.864, 7.734, 16.294], [9.979, 7.412, 16.076], [9.053, 0.828, 14.432], [8.012, 9.762, 16.505], [0.813, 5.364, 13.366], [4.314, 4.884, 14.988], [3.841, 9.197, 20.068], [9.673, 0.51, 16.203], [8.71, 8.473, 14.48]]}, "run_times": ["melt and quench of 2 cells with the learned potential PET-MAD, 64 runs (169 atoms): 2,091 to 5,476 s each on 4 vCPUs (AMD EPYC, Intel Xeon).", "r²SCAN relaxation, 128 runs (169 atoms): 141 to 1,250 s each on 16 vCPUs (AMD EPYC, Intel Xeon).", "HSE06 single point, 4 runs (169 atoms): 439 to 1,078 s each on 16 vCPUs (AMD EPYC, Intel Xeon)."]}